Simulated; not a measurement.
{"formula": "Mn(NH2SO3)2·4H2O", "space_group": "P2_1/c", "property": "band gap", "method": {"name": "HSE06, without phonons or spin–orbit coupling", "program": "dft"}, "notes": ["Excitations within a partly filled d shell can absorb light far below this gap.", "The remaining notes are on the crystal's structure and ground state.", "r²SCAN+U+rVV10 can choose the wrong magnetic order, or give one to a crystal that really has none."], "caution": "The crystal's structure or ground state is in some doubt; see the notes after the results.", "structure": {"cell": {"a": 6.014, "b": 5.202, "c": 15.25, "beta": 91.97}, "sites": [["N", "4e", 0.2602, 0.0688, 0.3133], ["H", "4e", 0.1068, 0.1277, 0.2898], ["H", "4e", 0.2375, 0.7162, 0.1275], ["H", "4e", 0.2291, 0.5597, 0.0395], ["H", "4e", 0.3091, 0.1933, 0.4236], ["H", "4e", 0.4133, 0.2183, 0.0176], ["H", "4e", 0.3759, 0.1176, 0.2688], ["Mn", "2a", 0, 0, 0], ["S", "4e", 0.254, 0.7507, 0.3245], ["O", "4e", 0.0624, 0.7073, 0.3795], ["O", "4e", 0.2268, 0.7346, 0.0637], ["O", "4e", 0.2186, 0.6315, 0.2379], ["O", "4e", 0.2771, 0.2309, 0.4856], ["O", "4e", 0.4674, 0.6809, 0.3649]], "relaxed_in": "r²SCAN+U+rVV10 (U = 1.7 eV on Mn)", "starting_structure": "a calculated one from the Materials Project"}, "values": {"band_gap_eV": 5.65, "gap_type": "direct", "valence_top_at": "Γ", "conduction_bottom_at": "Γ", "least_direct_gap_eV": 5.65, "sizes_of_the_largest_moments_within_atomic_spheres_μB": {"Mn": 4.29}}, "ground_state": {"method": "r²SCAN+U+rVV10", "program": "dft", "energy_above_hull_meV_per_atom": 60, "band_gap_eV": 4.39, "magnetic_order": "ferromagnetic", "kind_of_order_is_decided_in_this_method": false}, "notes_on_the_results": {"notes": ["Both edges belong to the majority spin.", "The remaining notes are on the crystal's structure and ground state.", "The magnetic order is undecided, since the lowest states are too close to rank with confidence.", "The gap depends on the order: in r²SCAN+U+rVV10 and on the same k-points, another state, with opposed spins and no net moment, has a gap that is 0.19 eV wider."], "on_the_method": {"known_error": "We have no test on such salts of divalent manganese, and in our tests on ten ionic halides without moments, to which it gave 4 to 6 eV, HSE06 was 1.1 to 2.6 eV narrower than the measured band gap."}}, "run_times": {"this_property": ["HSE06 single point with band energies (54 atoms, 12 k-points, bands at 6 k-points, spin-polarised): 89 s on 16 vCPUs (Intel Xeon)."]}}